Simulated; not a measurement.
{"formula": "SrTeO3·H2O", "space_group": "P2_1/c", "property": "shifts of the vibrations at Γ with pressure", "method": {"name": "harmonic modes at Γ, from force constants by displacements in r²SCAN+rVV10, in cells with 2% less and more volume, with the shape and atoms relaxed", "program": "The DFT code, with our own scripts for the modes and their slopes", "known_error": "In our tests on 14 insulators without moments, half of 62 measured slopes, all under 10 cm⁻¹ per GPa, were met within 0.4, and nine in ten within 1.1."}, "notes": ["A Grüneisen parameter is −d ln ν/d ln V, and a slope is that times the frequency over the bulk modulus, both at zero pressure and 0 K.", "Under 50 cm⁻¹ neither a Grüneisen parameter nor a slope counts as a value, since a small error in the forces can change them much.", "In our tests, two codes' Grüneisen parameters differed by up to 0.15 for lines above 170 cm⁻¹, and mostly by up to 0.4 for those from 90 to 150, and none under 90 was compared. For a line near 90 cm⁻¹ that pressure softens fast, they were −5.9 and −4.4.", "Polar modes are taken at their transverse frequencies.", "The cell's angles change too, so the axes' changes needn't add up to the volume's.", "The values leave out spin–orbit coupling.", "The remaining notes are on the crystal's structure and ground state.", "The gap in r²SCAN+rVV10 is typically 20 to 30% too narrow, by our tests."], "values": {"highest_mode_slope_cm-1_per_GPa": -44.3, "highest_mode_gruneisen_parameter": -0.57, "least_gruneisen_parameter_of_modes_from_50_cm-1": -0.9, "modes": [{"frequency_cm-1": 44, "symmetry": "Bg", "allowed_in": "Raman", "gruneisen_parameter": null, "slope_cm-1_per_GPa": null, "kinetic_energy_and_motion": "Te 44%, Sr 30%, O 25%; shifts TeO₃ groups"}, {"frequency_cm-1": 63, "symmetry": "Ag", "allowed_in": "Raman", "gruneisen_parameter": 0.1, "slope_cm-1_per_GPa": 0.1, "kinetic_energy_and_motion": "Te 46%, O 36%, Sr 17%; shifts TeO₃ groups"}, {"frequency_cm-1": 69, "symmetry": "Bg", "allowed_in": "Raman", "gruneisen_parameter": -0.9, "slope_cm-1_per_GPa": -1.5, "kinetic_energy_and_motion": "Te 50%, O 31%, Sr 19%; shifts TeO₃ groups"}, {"frequency_cm-1": 74, "symmetry": "Au", "allowed_in": "infrared", "gruneisen_parameter": -0.7, "slope_cm-1_per_GPa": -1.3, "kinetic_energy_and_motion": "Sr 57%, O 39%"}, {"frequency_cm-1": 75, "symmetry": "Bu", "allowed_in": "infrared", "gruneisen_parameter": -0.2, "slope_cm-1_per_GPa": -0.3, "kinetic_energy_and_motion": "Te 45%, O 43%; shifts TeO₃ groups"}, {"frequency_cm-1": 88, "symmetry": "Ag", "allowed_in": "Raman", "gruneisen_parameter": 0.3, "slope_cm-1_per_GPa": 0.6, "kinetic_energy_and_motion": "Te 41%, Sr 32%, O 27%; shifts TeO₃ groups"}, {"frequency_cm-1": 92, "symmetry": "Bg", "allowed_in": "Raman", "gruneisen_parameter": 0.7, "slope_cm-1_per_GPa": 1.5, "kinetic_energy_and_motion": "Te 55%, Sr 23%, O 21%; shifts TeO₃ groups"}, {"frequency_cm-1": 95, "symmetry": "Ag", "allowed_in": "Raman", "gruneisen_parameter": 0.2, "slope_cm-1_per_GPa": 0.5, "kinetic_energy_and_motion": "Sr 61%, O 24%"}, {"frequency_cm-1": 99, "symmetry": "Au", "allowed_in": "infrared", "gruneisen_parameter": 0.8, "slope_cm-1_per_GPa": 1.9, "kinetic_energy_and_motion": "Te 43%, Sr 33%, O 22%"}, {"frequency_cm-1": 103, "symmetry": "Bg", "allowed_in": "Raman", "gruneisen_parameter": 0.4, "slope_cm-1_per_GPa": 1.1, "kinetic_energy_and_motion": "O 80%; shifts H₂O groups"}, {"frequency_cm-1": 105, "symmetry": "Ag", "allowed_in": "Raman", "gruneisen_parameter": 0.8, "slope_cm-1_per_GPa": 2.0, "kinetic_energy_and_motion": "Te 49%, O 29%, Sr 22%; shifts TeO₃ groups"}, {"frequency_cm-1": 109, "symmetry": "Au", "allowed_in": "infrared", "gruneisen_parameter": 1.6, "slope_cm-1_per_GPa": 4.1, "kinetic_energy_and_motion": "Te 51%, O 35%; shifts TeO₃ groups"}, {"frequency_cm-1": 110, "symmetry": "Bu", "allowed_in": "infrared", "gruneisen_parameter": 0.8, "slope_cm-1_per_GPa": 2.0, "kinetic_energy_and_motion": "O 74%"}, {"frequency_cm-1": 110, "symmetry": "Ag", "allowed_in": "Raman", "gruneisen_parameter": 0.6, "slope_cm-1_per_GPa": 1.6, "kinetic_energy_and_motion": "O 56%, Te 34%"}, {"frequency_cm-1": 114, "symmetry": "Au", "allowed_in": "infrared", "gruneisen_parameter": 0.6, "slope_cm-1_per_GPa": 1.6, "kinetic_energy_and_motion": "O 75%; shifts H₂O groups"}, {"frequency_cm-1": 125, "symmetry": "Bu", "allowed_in": "infrared", "gruneisen_parameter": 0.2, "slope_cm-1_per_GPa": 0.7, "kinetic_energy_and_motion": "O 51%, Sr 34%"}, {"frequency_cm-1": 126, "symmetry": "Ag", "allowed_in": "Raman", "gruneisen_parameter": 0.9, "slope_cm-1_per_GPa": 2.6, "kinetic_energy_and_motion": "Sr 47%, O 35%, Te 17%"}, {"frequency_cm-1": 128, "symmetry": "Bg", "allowed_in": "Raman", "gruneisen_parameter": 0.9, "slope_cm-1_per_GPa": 2.9, "kinetic_energy_and_motion": "O 48%, Sr 39%"}, {"frequency_cm-1": 137, "symmetry": "Ag", "allowed_in": "Raman", "gruneisen_parameter": 1.3, "slope_cm-1_per_GPa": 4.2, "kinetic_energy_and_motion": "Sr 53%, Te 29%, O 17%"}, {"frequency_cm-1": 142, "symmetry": "Bu", "allowed_in": "infrared", "gruneisen_parameter": 1.0, "slope_cm-1_per_GPa": 3.5, "kinetic_energy_and_motion": "Sr 58%, Te 31%"}, {"frequency_cm-1": 147, "symmetry": "Au", "allowed_in": "infrared", "gruneisen_parameter": 1.2, "slope_cm-1_per_GPa": 4.2, "kinetic_energy_and_motion": "Sr 36%, O 33%, Te 31%"}, {"frequency_cm-1": 152, "symmetry": "Bg", "allowed_in": "Raman", "gruneisen_parameter": 1.3, "slope_cm-1_per_GPa": 4.9, "kinetic_energy_and_motion": "O 82%; turns TeO₃ groups"}, {"frequency_cm-1": 154, "symmetry": "Au", "allowed_in": "infrared", "gruneisen_parameter": 1.5, "slope_cm-1_per_GPa": 5.5, "kinetic_energy_and_motion": "Sr 60%, Te 26%"}, {"frequency_cm-1": 161, "symmetry": "Bu", "allowed_in": "infrared", "gruneisen_parameter": 1.0, "slope_cm-1_per_GPa": 3.8, "kinetic_energy_and_motion": "Sr 57%, Te 28%"}, {"frequency_cm-1": 166, "symmetry": "Bg", "allowed_in": "Raman", "gruneisen_parameter": 1.5, "slope_cm-1_per_GPa": 5.9, "kinetic_energy_and_motion": "Sr 66%, Te 17%, O 17%"}, {"frequency_cm-1": 170, "symmetry": "Au", "allowed_in": "infrared", "gruneisen_parameter": 1.1, "slope_cm-1_per_GPa": 4.5, "kinetic_energy_and_motion": "O 76%"}, {"frequency_cm-1": 173, "symmetry": "Ag", "allowed_in": "Raman", "gruneisen_parameter": 0.87, "slope_cm-1_per_GPa": 3.6, "kinetic_energy_and_motion": "O 68%, Sr 21%"}, {"frequency_cm-1": 184, "symmetry": "Bg", "allowed_in": "Raman", "gruneisen_parameter": 1.5, "slope_cm-1_per_GPa": 6.6, "kinetic_energy_and_motion": "Sr 71%, Te 19%"}, {"frequency_cm-1": 188, "symmetry": "Au", "allowed_in": "infrared", "gruneisen_parameter": 1.2, "slope_cm-1_per_GPa": 5.4, "kinetic_energy_and_motion": "O 53%, Sr 23%, Te 23%; turns TeO₃ groups"}, {"frequency_cm-1": 195, "symmetry": "Bg", "allowed_in": "Raman", "gruneisen_parameter": 1.54, "slope_cm-1_per_GPa": 7.2, "kinetic_energy_and_motion": "O 46%, Sr 29%, Te 24%"}, {"frequency_cm-1": 195, "symmetry": "Ag", "allowed_in": "Raman", "gruneisen_parameter": 1.0, "slope_cm-1_per_GPa": 4.7, "kinetic_energy_and_motion": "O 69%, Sr 18%"}, {"frequency_cm-1": 200, "symmetry": "Bu", "allowed_in": "infrared", "gruneisen_parameter": 1.26, "slope_cm-1_per_GPa": 6.1, "kinetic_energy_and_motion": "O 44%, Sr 38%, Te 16%"}, {"frequency_cm-1": 208, "symmetry": "Au", "allowed_in": "infrared", "gruneisen_parameter": 1.03, "slope_cm-1_per_GPa": 5.1, "kinetic_energy_and_motion": "O 73%, Sr 16%; turns TeO₃ groups"}, {"frequency_cm-1": 211, "symmetry": "Bu", "allowed_in": "infrared", "gruneisen_parameter": 0.83, "slope_cm-1_per_GPa": 4.2, "kinetic_energy_and_motion": "O 87%; turns TeO₃ groups"}, {"frequency_cm-1": 211, "symmetry": "Bg", "allowed_in": "Raman", "gruneisen_parameter": 0.92, "slope_cm-1_per_GPa": 4.7, "kinetic_energy_and_motion": "O 88%; turns TeO₃ groups"}, {"frequency_cm-1": 217, "symmetry": "Ag", "allowed_in": "Raman", "gruneisen_parameter": 1.42, "slope_cm-1_per_GPa": 7.4, "kinetic_energy_and_motion": "O 87%; turns TeO₃ groups"}, {"frequency_cm-1": 225, "symmetry": "Bu", "allowed_in": "infrared", "gruneisen_parameter": 1.44, "slope_cm-1_per_GPa": 7.8, "kinetic_energy_and_motion": "O 84%"}, {"frequency_cm-1": 238, "symmetry": "Bu", "allowed_in": "infrared", "gruneisen_parameter": 0.97, "slope_cm-1_per_GPa": 5.6, "kinetic_energy_and_motion": "O 81%; turns TeO₃ groups"}, {"frequency_cm-1": 247, "symmetry": "Au", "allowed_in": "infrared", "gruneisen_parameter": 1.07, "slope_cm-1_per_GPa": 6.3, "kinetic_energy_and_motion": "O 92%"}, {"frequency_cm-1": 249, "symmetry": "Ag", "allowed_in": "Raman", "gruneisen_parameter": 1.52, "slope_cm-1_per_GPa": 9.1, "kinetic_energy_and_motion": "O 88%"}, {"frequency_cm-1": 255, "symmetry": "Bg", "allowed_in": "Raman", "gruneisen_parameter": 1.27, "slope_cm-1_per_GPa": 7.8, "kinetic_energy_and_motion": "O 91%"}, {"frequency_cm-1": 287, "symmetry": "Bg", "allowed_in": "Raman", "gruneisen_parameter": 1.93, "slope_cm-1_per_GPa": 13.3, "kinetic_energy_and_motion": "O 89%; shifts H₂O groups"}, {"frequency_cm-1": 294, "symmetry": "Ag", "allowed_in": "Raman", "gruneisen_parameter": 1.35, "slope_cm-1_per_GPa": 9.6, "kinetic_energy_and_motion": "O 91%"}, {"frequency_cm-1": 315, "symmetry": "Au", "allowed_in": "infrared", "gruneisen_parameter": 1.87, "slope_cm-1_per_GPa": 14.2, "kinetic_energy_and_motion": "O 90%"}, {"frequency_cm-1": 319, "symmetry": "Bu", "allowed_in": "infrared", "gruneisen_parameter": 1.83, "slope_cm-1_per_GPa": 14.0, "kinetic_energy_and_motion": "O 92%"}, {"frequency_cm-1": 320, "symmetry": "Ag", "allowed_in": "Raman", "gruneisen_parameter": 1.21, "slope_cm-1_per_GPa": 9.4, "kinetic_energy_and_motion": "O 93%"}, {"frequency_cm-1": 328, "symmetry": "Bg", "allowed_in": "Raman", "gruneisen_parameter": 0.93, "slope_cm-1_per_GPa": 7.3, "kinetic_energy_and_motion": "O 93%; bends TeO₃ groups"}, {"frequency_cm-1": 333, "symmetry": "Au", "allowed_in": "infrared", "gruneisen_parameter": 1.19, "slope_cm-1_per_GPa": 9.6, "kinetic_energy_and_motion": "O 94%"}, {"frequency_cm-1": 333, "symmetry": "Bu", "allowed_in": "infrared", "gruneisen_parameter": 0.82, "slope_cm-1_per_GPa": 6.6, "kinetic_energy_and_motion": "O 95%; bends TeO₃ groups"}, {"frequency_cm-1": 364, "symmetry": "Ag", "allowed_in": "Raman", "gruneisen_parameter": 1.13, "slope_cm-1_per_GPa": 9.9, "kinetic_energy_and_motion": "O 95%; bends TeO₃ groups"}, {"frequency_cm-1": 366, "symmetry": "Au", "allowed_in": "infrared", "gruneisen_parameter": 0.69, "slope_cm-1_per_GPa": 6.1, "kinetic_energy_and_motion": "O 88%; bends TeO₃ groups"}, {"frequency_cm-1": 367, "symmetry": "Bu", "allowed_in": "infrared", "gruneisen_parameter": 1.39, "slope_cm-1_per_GPa": 12.3, "kinetic_energy_and_motion": "O 91%; bends TeO₃ groups"}, {"frequency_cm-1": 382, "symmetry": "Bu", "allowed_in": "infrared", "gruneisen_parameter": 0.63, "slope_cm-1_per_GPa": 5.8, "kinetic_energy_and_motion": "O 90%; bends TeO₃ groups"}, {"frequency_cm-1": 390, "symmetry": "Bg", "allowed_in": "Raman", "gruneisen_parameter": 0.87, "slope_cm-1_per_GPa": 8.1, "kinetic_energy_and_motion": "O 93%; bends TeO₃ groups"}, {"frequency_cm-1": 405, "symmetry": "Au", "allowed_in": "infrared", "gruneisen_parameter": 1.05, "slope_cm-1_per_GPa": 10.3, "kinetic_energy_and_motion": "O 98%; bends TeO₃ groups"}, {"frequency_cm-1": 414, "symmetry": "Bg", "allowed_in": "Raman", "gruneisen_parameter": 0.93, "slope_cm-1_per_GPa": 9.2, "kinetic_energy_and_motion": "O 91%; bends TeO₃ groups"}, {"frequency_cm-1": 422, "symmetry": "Ag", "allowed_in": "Raman", "gruneisen_parameter": 0.85, "slope_cm-1_per_GPa": 8.6, "kinetic_energy_and_motion": "O 90%; bends TeO₃ groups"}, {"frequency_cm-1": 671, "symmetry": "Ag", "allowed_in": "Raman", "gruneisen_parameter": 0.23, "slope_cm-1_per_GPa": 3.8, "kinetic_energy_and_motion": "O 87%; stretches Te–O antisymmetrically"}, {"frequency_cm-1": 672, "symmetry": "Au", "allowed_in": "infrared", "gruneisen_parameter": 0.3, "slope_cm-1_per_GPa": 4.9, "kinetic_energy_and_motion": "O 88%; stretches Te–O antisymmetrically"}, {"frequency_cm-1": 679, "symmetry": "Ag", "allowed_in": "Raman", "gruneisen_parameter": 0.01, "slope_cm-1_per_GPa": 0.2, "kinetic_energy_and_motion": "O 88%; stretches Te–O antisymmetrically"}, {"frequency_cm-1": 680, "symmetry": "Bu", "allowed_in": "infrared", "gruneisen_parameter": -0.07, "slope_cm-1_per_GPa": -1.1, "kinetic_energy_and_motion": "O 88%; stretches Te–O antisymmetrically"}, {"frequency_cm-1": 689, "symmetry": "Bg", "allowed_in": "Raman", "gruneisen_parameter": 0.26, "slope_cm-1_per_GPa": 4.3, "kinetic_energy_and_motion": "O 85%; stretches Te–O antisymmetrically"}, {"frequency_cm-1": 689, "symmetry": "Bu", "allowed_in": "infrared", "gruneisen_parameter": 0.28, "slope_cm-1_per_GPa": 4.7, "kinetic_energy_and_motion": "O 87%; stretches Te–O antisymmetrically"}, {"frequency_cm-1": 711, "symmetry": "Bg", "allowed_in": "Raman", "gruneisen_parameter": 0.26, "slope_cm-1_per_GPa": 4.5, "kinetic_energy_and_motion": "O 84%; stretches Te–O antisymmetrically"}, {"frequency_cm-1": 721, "symmetry": "Au", "allowed_in": "infrared", "gruneisen_parameter": 0.3, "slope_cm-1_per_GPa": 5.1, "kinetic_energy_and_motion": "O 79%; stretches Te–O antisymmetrically"}, {"frequency_cm-1": 732, "symmetry": "Bu", "allowed_in": "infrared", "gruneisen_parameter": 0.31, "slope_cm-1_per_GPa": 5.5, "kinetic_energy_and_motion": "O 85%; stretches Te–O symmetrically"}, {"frequency_cm-1": 740, "symmetry": "Ag", "allowed_in": "Raman", "gruneisen_parameter": 0.51, "slope_cm-1_per_GPa": 9.0, "kinetic_energy_and_motion": "O 57%, H 39%; stretches Te–O symmetrically"}, {"frequency_cm-1": 744, "symmetry": "Au", "allowed_in": "infrared", "gruneisen_parameter": 0.2, "slope_cm-1_per_GPa": 3.6, "kinetic_energy_and_motion": "O 68%, H 26%; stretches Te–O"}, {"frequency_cm-1": 757, "symmetry": "Bg", "allowed_in": "Raman", "gruneisen_parameter": 0.19, "slope_cm-1_per_GPa": 3.5, "kinetic_energy_and_motion": "O 83%; stretches Te–O symmetrically"}, {"frequency_cm-1": 774, "symmetry": "Bu", "allowed_in": "infrared", "gruneisen_parameter": 0.74, "slope_cm-1_per_GPa": 13.9, "kinetic_energy_and_motion": "H 96%; turns H₂O groups"}, {"frequency_cm-1": 779, "symmetry": "Bg", "allowed_in": "Raman", "gruneisen_parameter": 0.79, "slope_cm-1_per_GPa": 14.7, "kinetic_energy_and_motion": "H 86%; turns H₂O groups"}, {"frequency_cm-1": 780, "symmetry": "Au", "allowed_in": "infrared", "gruneisen_parameter": 0.79, "slope_cm-1_per_GPa": 14.9, "kinetic_energy_and_motion": "H 70%, O 27%; turns H₂O groups"}, {"frequency_cm-1": 782, "symmetry": "Ag", "allowed_in": "Raman", "gruneisen_parameter": 0.71, "slope_cm-1_per_GPa": 13.3, "kinetic_energy_and_motion": "H 61%, O 36%; turns H₂O groups"}, {"frequency_cm-1": 813, "symmetry": "Au", "allowed_in": "infrared", "gruneisen_parameter": 1.08, "slope_cm-1_per_GPa": 21.0, "kinetic_energy_and_motion": "H 91%; turns H₂O groups"}, {"frequency_cm-1": 835, "symmetry": "Bu", "allowed_in": "infrared", "gruneisen_parameter": 1.02, "slope_cm-1_per_GPa": 20.5, "kinetic_energy_and_motion": "H 91%; turns H₂O groups"}, {"frequency_cm-1": 844, "symmetry": "Ag", "allowed_in": "Raman", "gruneisen_parameter": 0.98, "slope_cm-1_per_GPa": 19.9, "kinetic_energy_and_motion": "H 95%; turns H₂O groups"}, {"frequency_cm-1": 858, "symmetry": "Bg", "allowed_in": "Raman", "gruneisen_parameter": 0.92, "slope_cm-1_per_GPa": 19.1, "kinetic_energy_and_motion": "H 91%; turns H₂O groups"}, {"frequency_cm-1": 909, "symmetry": "Ag", "allowed_in": "Raman", "gruneisen_parameter": 0.92, "slope_cm-1_per_GPa": 20.1, "kinetic_energy_and_motion": "H 95%; turns H₂O groups"}, {"frequency_cm-1": 911, "symmetry": "Au", "allowed_in": "infrared", "gruneisen_parameter": 0.92, "slope_cm-1_per_GPa": 20.2, "kinetic_energy_and_motion": "H 95%; turns H₂O groups"}, {"frequency_cm-1": 915, "symmetry": "Bg", "allowed_in": "Raman", "gruneisen_parameter": 0.99, "slope_cm-1_per_GPa": 21.8, "kinetic_energy_and_motion": "H 96%; turns H₂O groups"}, {"frequency_cm-1": 920, "symmetry": "Bu", "allowed_in": "infrared", "gruneisen_parameter": 0.97, "slope_cm-1_per_GPa": 21.5, "kinetic_energy_and_motion": "H 92%; turns H₂O groups"}, {"frequency_cm-1": 1680, "symmetry": "Bu", "allowed_in": "infrared", "gruneisen_parameter": 0.08, "slope_cm-1_per_GPa": 3.1, "kinetic_energy_and_motion": "H 94%; bends H₂O groups"}, {"frequency_cm-1": 1683, "symmetry": "Au", "allowed_in": "infrared", "gruneisen_parameter": 0.08, "slope_cm-1_per_GPa": 3.3, "kinetic_energy_and_motion": "H 94%; bends H₂O groups"}, {"frequency_cm-1": 1684, "symmetry": "Ag", "allowed_in": "Raman", "gruneisen_parameter": 0.08, "slope_cm-1_per_GPa": 3.1, "kinetic_energy_and_motion": "H 94%; bends H₂O groups"}, {"frequency_cm-1": 1691, "symmetry": "Bg", "allowed_in": "Raman", "gruneisen_parameter": 0.1, "slope_cm-1_per_GPa": 3.9, "kinetic_energy_and_motion": "H 94%; bends H₂O groups"}, {"frequency_cm-1": 3101, "symmetry": "Ag", "allowed_in": "Raman", "gruneisen_parameter": -0.48, "slope_cm-1_per_GPa": -35.8, "kinetic_energy_and_motion": "H 93%; stretches O–H"}, {"frequency_cm-1": 3103, "symmetry": "Bu", "allowed_in": "infrared", "gruneisen_parameter": -0.45, "slope_cm-1_per_GPa": -33.9, "kinetic_energy_and_motion": "H 94%; stretches O–H"}, {"frequency_cm-1": 3116, "symmetry": "Bg", "allowed_in": "Raman", "gruneisen_parameter": -0.48, "slope_cm-1_per_GPa": -35.7, "kinetic_energy_and_motion": "H 93%; stretches O–H"}, {"frequency_cm-1": 3116, "symmetry": "Au", "allowed_in": "infrared", "gruneisen_parameter": -0.46, "slope_cm-1_per_GPa": -34.3, "kinetic_energy_and_motion": "H 93%; stretches O–H"}, {"frequency_cm-1": 3226, "symmetry": "Ag", "allowed_in": "Raman", "gruneisen_parameter": -0.58, "slope_cm-1_per_GPa": -44.9, "kinetic_energy_and_motion": "H 94%; stretches O–H"}, {"frequency_cm-1": 3228, "symmetry": "Au", "allowed_in": "infrared", "gruneisen_parameter": -0.58, "slope_cm-1_per_GPa": -45.4, "kinetic_energy_and_motion": "H 94%; stretches O–H"}, {"frequency_cm-1": 3237, "symmetry": "Bg", "allowed_in": "Raman", "gruneisen_parameter": -0.54, "slope_cm-1_per_GPa": -42.1, "kinetic_energy_and_motion": "H 95%; stretches O–H"}, {"frequency_cm-1": 3249, "symmetry": "Bu", "allowed_in": "infrared", "gruneisen_parameter": -0.57, "slope_cm-1_per_GPa": -44.3, "kinetic_energy_and_motion": "H 94%; stretches O–H"}], "bulk_modulus_GPa": 42, "percent_change_of_axes_for_1_percent_of_volume": {"a": 0.56, "b": 0.27, "c": 0.19}}, "structure": {"cell": {"a": 7.647, "b": 7.13, "c": 8.286, "beta": 107.27}, "sites": [["Sr", "4e", 0.1028, 0.143, 0.3361], ["H", "4e", 0.3039, 0.053, 0.709], ["H", "4e", 0.4913, 0.0817, 0.6688], ["Te", "4e", 0.2909, 0.6801, 0.5076], ["O", "4e", 0.0669, 0.6924, 0.9493], ["O", "4e", 0.2002, 0.0187, 0.8571], ["O", "4e", 0.2801, 0.5806, 0.7135], ["O", "4e", 0.357, 0.0832, 0.616]], "relaxed_in": "r²SCAN+rVV10", "starting_structure": "a calculated one from the Materials Project"}, "ground_state": {"method": "r²SCAN+rVV10", "program": "dft", "energy_above_hull_meV_per_atom": 0, "magnetic_order": "none"}, "notes_on_the_results": {"notes": ["A separate calculation of its harmonic spectrum, by frozen waves, found no imaginary mode at its own wavevectors."]}, "run_times": {"this_property": ["r²SCAN+rVV10 relaxation in a fixed cell, 7 runs (32 atoms, 90 k-points): from 20 s (1 step) to 88 s (7 steps) on 16 vCPUs (Intel Xeon), summing to 6.8 min.", "r²SCAN+rVV10 finite-difference Γ-point phonons with their ground state, 3 runs (32 atoms, 24 k-points): 4.7 to 6.2 min each on 16 vCPUs (Intel Xeon), summing to 16 min.", "Together these used 6.0 vCPU-hours."]}}